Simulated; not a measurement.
{"formula": "CeAg2Br8", "space_group": "C2/m", "property": "refractive index and optical absorption", "method": {"name": "r²SCAN+rVV10 by independent particles, moved to HSE06's gap, without excitons, local fields, phonons or spin–orbit coupling", "program": "dft", "known_error": "In our tests on 54 crystals with direct gaps over 1.2 eV, it missed the refractive index measured below the gap by 3% on average, while Abbe numbers were about a quarter too high, and absorption near the edge was often only half the measured."}, "notes": ["The onsets share the error of HSE06's gap. In our three tests on gaps that end in an empty f level, HSE06 without spin–orbit coupling lay 0 to 1.1 eV above the measured optical gap.", "Coordinates of k are in the reciprocal axes of the conventional cell.", "The remaining notes are on the crystal's structure and ground state.", "r²SCAN leaves the 4f electron of trivalent Ce at the Fermi level, which can make an insulator a metal. A partly filled 4f shell has several states in r²SCAN, and a calculation can end in one that is up to 0.1 eV per atom above the lowest."], "caution": "Some of these results are doubtful; see the notes after them.", "values": {"refractive_index_at_long_wavelengths": 2.1, "electronic_permittivity": 4.4, "refractive_index_at_589_nm": 2.41, "refractive_index_at_589_nm_by_polarisation": {"along b": 2.12, "at 20° from a": 2.3, "at 41° from c": 2.75}, "birefringence_at_long_wavelengths": 0.366, "birefringence_at_589_nm": 0.628, "abbe_number": null, "onset_of_direct_absorption_at_1_per_μm_eV": 2.18, "onset_above_band_gap_eV": 0.21, "onset_of_direct_absorption_at_10_per_μm_eV": 2.61, "direct_absorption_at_589_nm_per_μm": 0.15, "efficiency_of_an_ideal_solar_cell_0.5_μm_thick_by_direct_absorption_percent": 17.4}, "structure": {"cell": {"a": 10.869, "b": 10.638, "c": 6.824, "beta": 111.35}, "sites": [["Ag", "4i", 0.1454, 0, 0.6056], ["Ce", "2a", 0, 0, 0], ["Br", "4i", 0.254, 0, 0.3223], ["Br", "4i", 0.4269, 0, 0.8237], ["Br", "8j", 0.0833, 0.1915, 0.7988]], "relaxed_in": "r²SCAN+rVV10", "starting_structure": "a calculated one from the Alexandria database"}, "ground_state": {"method": "r²SCAN+rVV10", "program": "dft", "energy_above_hull_meV_per_atom": 59, "magnetic_order": "none"}, "notes_on_the_results": {"notes": ["Every transition is moved up by 1.17 eV, which makes the least direct gap 2.04 eV, as in HSE06. The band gap in HSE06 is 1.96 eV, and without phonons nothing is absorbed between the two.", "The transition across r²SCAN+rVV10's least direct gap, at the zone-boundary point k = (0.5, 0.5, 0), is forbidden or nearly so: its Kane energy 2|p|²/m is under 0.01 eV. The first transition at that point whose mean Kane energy is 1 eV or more lies 2.23 eV higher.", "Some polarisation reaches 1 per μm at 2.15 eV, and at 2.24 eV all of them do, a spread of 0.09 eV. The first polarisation lies at 34° from a and the last at 28° from c, 74° apart.", "Up to 9 eV, the mean ε₂, smoothed by 0.1 eV, has peaks of 2.6 at 3.4 eV, 4.3 at 4.3 eV, 2.5 at 5.0 eV and 3.2 at 6.4 eV.", "Light of 589 nm lies above the direct gap, so the index there is the real part of a complex one, which we haven't tested and which can change fast with the wavelength. The mean index rises by 0.1837 from 656 to 486 nm, for an Abbe number of 7.7, which doesn't count, since the crystal absorbs at or near those wavelengths.", "Sunlight (AM1.5G) offers 15.4 mA/cm² above the band gap of 1.96 eV, of which a film 500 nm thick on a mirror, with no reflection at its front, absorbs 11.4 by direct transitions. With only the radiative loss of a perfect absorber with that gap, a film's efficiency would be 17.4%. That is as uncertain as the absorption near the edge.", "The shift exceeds the gap that it corrects, so the strength of the absorption near the edge is uncertain. Local fields would lower the index and the absorption most for light polarised perpendicular to its layers. In our tests on four layered semiconductors, that index less the one within the layers was 0.2 to 0.6 too high, so a large birefringence may be half the real one, and a small one many times too small or of the wrong sign. r²SCAN+rVV10 misplaces the f levels of Ce, so the transitions from or to them are unreliable.", "Spin–orbit coupling, which is left out, narrows the band gap by 0.09 eV, and may move the onsets by as much.", "The remaining notes are on the crystal's structure and ground state.", "At its size, the gap in r²SCAN+rVV10 is typically 20 to 40% too narrow, by our tests, and can be under half the real one.", "Its Ce comes out tetravalent, with no moment, which is doubtful in a compound without N, O, F or Cl: in our tests Ce was trivalent in all 30 such compounds that had a gap and a measured structure, though most of their formulas ask for that. So the real crystal, if it exists, may have moments on Ce, and then a narrower gap or none, whatever the method's usual error."]}, "run_times": {"this_property": ["HSE06 single point with band energies (11 atoms, 45 k-points, bands at 8 k-points): 3.9 min on 16 vCPUs (AMD EPYC).", "r²SCAN+rVV10 single point with independent-particle optics (11 atoms, 96 k-points, 129 bands, k·p interpolation between the k-points): 29 s on 16 vCPUs (AMD EPYC).", "r²SCAN+rVV10 single point with independent-particle optics (11 atoms, 96 k-points, 1 k-point for the optics, 31 empty bands): 25 s on 16 vCPUs (AMD EPYC).", "Together these used 77 vCPU-minutes."]}}